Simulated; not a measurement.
{"formula": "FeNb3(PO4)6", "space_group": "R3", "property": "surface energy and band edges", "of": {"face": "(1 0 -1 4)", "terminations": ["Nb2O4, with O at 0.29 Å beneath it as cut", "FeNbO4, with 2 O at 0.39 Å beneath it as cut"]}, "method": {"name": "r²SCAN+U (U = 2.5 eV on Fe) on a slab, with HSE06 for the band edges that are marked so", "program": "dft"}, "notes": ["The cut breaks 5.6 Nb–O (1.94 to 1.95 Å) and 1.9 Fe–O (1.98 Å) bonds per nm², for the two new faces together.", "The slab's two sides differ, so its energy and stress are their means, and any pair of numbers is in the order of the terminations.", "With a U, the d or f electrons at a face may have several states, and no other was sought.", "The slab is bare and stoichiometric. A learned potential (PET-OMat) chose its cut and starting positions, from which r²SCAN+U relaxed it, with its middle held.", "The remaining notes are on the crystal's structure and ground state.", "In our tests on oxides, the gap in r²SCAN with a U missed measured ones by 0.5 eV on average, and was about as often too wide as too narrow.", "r²SCAN+U can choose the wrong magnetic order, or give one to a crystal that really has none."], "caution": "Some of these results are doubtful; see the notes after them.", "structure": {"cell": {"a": 8.647, "c": 22.244}, "sites": [["Fe", "3a", 0, 0, 0.0007], ["Nb", "3a", 0, 0, 0.2182], ["Nb", "3a", 0, 0, 0.5], ["Nb", "3a", 0, 0, 0.7164], ["P", "9b", 0.003, 0.2796, 0.1066], ["P", "9b", 0.0045, 0.7178, 0.6092], ["O", "9b", 0.0122, 0.8233, 0.5524], ["O", "9b", 0.0465, 0.2087, 0.7639], ["O", "9b", 0.0523, 0.2092, 0.0532], ["O", "9b", 0.0179, 0.824, 0.2671], ["O", "9b", 0.1519, 0.474, 0.1183], ["O", "9b", 0.1615, 0.4722, 0.8311], ["O", "9b", 0.1743, 0.7093, 0.3298], ["O", "9b", 0.1753, 0.7171, 0.6167]], "relaxed_in": "r²SCAN+U (U = 2.5 eV on Fe)", "starting_structure": "a calculated one from the Materials Project", "slab": {"atoms": 170, "thickness_A": 22.3, "surface_cell": {"a": 8.65, "b": 12.44, "gamma": 90.0}}}, "values": {"mean_surface_energy_J_per_m2": null, "ionisation_energy_eV": null, "electron_affinity_eV": null}, "ground_state": {"method": "r²SCAN+U", "program": "dft", "energy_above_hull_meV_per_atom": 0, "magnetic_order": "ferromagnetic", "kind_of_order_is_decided_in_this_method": false}, "notes_on_the_results": {"notes": ["The slab, or the cell that it's set against, may not have kept the crystal's state of spins and orbitals, since the slab has under a quarter of that cell's gap. So its figures are unreliable, and none is given as a value.", "The remaining notes are on the crystal's structure and ground state.", "The magnetic order is undecided, since the lowest states are too close to rank with confidence. The spins lie 8.6 Å or more apart and hardly couple, so they would be paramagnetic at all but the lowest temperatures."], "on_the_method": {"known_error": "None applies, since it gives no value."}}, "run_times": {"this_property": ["The learned potential PET-OMat, first guess at the structure, which DFT may not use (34 atoms): 17 s on 4 vCPUs (AMD EPYC).", "The learned potential PET-OMat, screening and relaxations of candidate slabs, 7 runs: from 7 s (at most 96 atoms) to 11 min (at most 200 atoms, 11 faces) on 16 vCPUs, summing to 29 min.", "r²SCAN+U single point, 28 runs (spin-polarised): from 31 s (34 atoms, 36 k-points) to 48 min (102 atoms, 49 k-points, cell with vacuum) on 16 vCPUs, summing to 4.8 h.", "r²SCAN+U single point, 4 runs (170 atoms, 35 k-points, spin-polarised, cell with vacuum): 27 to 47 min each on 32 vCPUs (Intel Xeon), summing to 2.4 h.", "r²SCAN+U relaxation in a fixed cell, 9 runs (spin-polarised, cell with vacuum): from 3.6 min (68 atoms, 4 k-points, 12 steps) to 25 min (102 atoms, 25 k-points, 9 steps) on 16 vCPUs, summing to 1.8 h.", "r²SCAN+U relaxation in a fixed cell (170 atoms, 15 k-points, spin-polarised, cell with vacuum, 6 steps): 26 min on 32 vCPUs (Intel Xeon).", "r²SCAN+U single point with band energies, 3 runs (spin-polarised, cell with vacuum): from 8.7 min to 26 min (both of those: 170 atoms, 12 k-points, bands at 17 k-points) on 16 vCPUs, summing to 58 min.", "r²SCAN+U single point with band energies (34 atoms, 16 k-points, bands at 1 k-point, spin-polarised): 32 s on 4 vCPUs (Intel Xeon).", "r²SCAN+U single point with band energies (170 atoms, 35 k-points, bands at 17 k-points, spin-polarised, cell with vacuum): 34 min on 32 vCPUs (Intel Xeon).", "HSE06 single point with band energies (34 atoms, 16 k-points, bands at 4 k-points, spin-polarised): 4.4 min on 16 vCPUs (Intel Xeon).", "HSE06 single point, 4 runs (spin-polarised, cell with vacuum): from 6.7 min (102 atoms, 4 k-points) to 19 min (68 atoms, 9 k-points) on 16 vCPUs, summing to 55 min.", "Together these used 253 vCPU-hours.", "These runs were for 5 cuts of its faces together."]}}